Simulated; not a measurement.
{"formula": "MnAu3Ga", "space_group": "Cmcm", "property": "magnetocrystalline anisotropy and orbital moments", "method": {"name": "r²SCAN with spin–orbit coupling, in the projected form, by second variation, summed by tetrahedra", "program": "dft", "known_error": "On 20 ferromagnetic metals in our tests, given their measured structures and orders, it had the measured easy direction for 16 and the anisotropy constant within a factor of two for 10, but another order can reverse its sign. r²SCAN has no unique form for spins that can tilt. On 60 random magnets with small cells, in the DFT code but with smearing, older PAW data and coarser k-meshes, the spin–orbit part in its multicollinear form, which we trust less, differed from the projected form's by a median of 21%, and had the other sign for 6. In the projected form, second variation came within 10% of self-consistent runs for 56 of the 58 of those that had both."}, "notes": ["In the calculated order, spins are opposed in all of the Mn–Mn pairs at 4.47 Å and in none at 4.82 Å. The real crystal's pattern can be another.", "With so heavy an element, second variation can be a third off a self-consistent result.", "The anisotropy is for 0 K, and includes the dipolar energy. We haven't tested the orbital moments against measurements.", "An element's sites are numbered as they come in the structure.", "The remaining notes are on the crystal's structure and ground state.", "r²SCAN can give a metal moments that are too large, or that the real one lacks, and can choose the wrong order."], "structure": {"cell": {"a": 4.826, "b": 14.362, "c": 4.82}, "sites": [["Mn", "4c", 0, 0.1495, 0.25], ["Au", "4c", 0, 0.5557, 0.25], ["Au", "4c", 0, 0.7502, 0.25], ["Au", "4c", 0, 0.9457, 0.25], ["Ga", "4c", 0, 0.354, 0.25]], "relaxed_in": "r²SCAN", "starting_structure": "a calculated one from the Alexandria database"}, "values": {"anisotropy_constant_MJ_per_m3": 0.12, "anisotropy_energy_meV_per_magnetic_atom": 0.064, "easy_axis": "c", "hard_axis": "b", "direction_is_clear_of_the_k_point_error": false, "orbital_moments_μB": {"spins along c": {"Mn": 0.001, "Au1": 0.014, "Au3": 0.012, "Ga": 0.004}, "spins along a": {"Mn": 0.002, "Au1": 0.005, "Au3": 0.022, "Ga": 0.002}}}, "ground_state": {"method": "r²SCAN", "program": "dft", "energy_above_hull_meV_per_atom": 56, "magnetic_order": "antiferromagnetic"}, "notes_on_the_results": {"notes": ["Spin–orbit coupling is added to the collinear state by second variation. In r²SCAN the spin moments within atomic spheres are Mn ±4.19, Au3 ±0.04 μB.", "The easiest direction comes out as c. Spins along a cost 0.064 meV per magnetic atom more, and along b, the hardest, 0.296. The barrier between the first two is K = 0.123 MJ/m³, to within about 0.079 from the k-points and how they are summed. K is too near its error, so which direction is easier isn't settled.", "In meV per magnetic atom, the energy along a less that along c is made of +0.055 from spin–orbit coupling in second variation with smearing, +0.005 from removing the smearing and +0.004 from the dipolar fields between the atoms (without a sample's shape). Half the change in each element's spin–orbit energy is Mn −0.013, Au +0.079, Ga +0.007. That splits what two elements cause together equally between them, and would add up to the first part if second order were exact. Here the shares add up to +0.074, which is far from it, so they are at best a rough guide to which element causes the anisotropy.", "Orbital moments are means over a site's atoms, projected on orthogonalised (Löwdin) atomic orbitals, in second variation, and positive where parallel to the atom's spin.", "The dipolar part is summed over the spin density of the run without spin–orbit coupling. It leaves out each atom's field on itself, taking an atom to be all the points that lie nearest to it.", "In its projected form, r²SCAN sees the spin density only along the direction that is being tested, so a tilt of the spins away from that direction has no exchange field.", "By the DFT code's own check, second variation's spin–orbit part may be off even in sign, through terms of higher order in the coupling or too coarse a k-mesh.", "The finest k-mesh has 3,240 points. The directions' energies are summed on it by tetrahedra, which have no smearing but converge more slowly with the k-mesh. The density, the spin and orbital moments and the elements' shares have a Gaussian smearing of 0.1 eV. The PAW data and the cutoff, of 528 eV, are the defaults of the DFT code."]}, "run_times": {"this_property": ["r²SCAN single point (20 atoms, 120 k-points, spin-polarised): 96 s on 8 vCPUs (Intel Xeon).", "NumPy and SciPy, dipolar sum over the spin density: 21 s on 8 vCPUs (Intel Xeon).", "r²SCAN single point with force-theorem magnetic anisotropy, continued from the converged state, 2 runs (20 atoms, 120 k-points, spin-polarised): 8.6 min (960-point k-mesh for the non-self-consistent bands) and 19 min (3,240-point k-mesh for the non-self-consistent bands) on 8 vCPUs (Intel Xeon).", "Together these used 3.9 vCPU-hours."]}}